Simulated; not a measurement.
{"formula": "YFe(AsO4)2", "space_group": "I-4m2", "property": "Bader charges", "method": {"name": "r²SCAN+U (U = 2.5 eV on Fe), with Bader's analysis of the density", "program": "our DFT code", "known_error": "In our tests on over 100 crystals, our DFT code's and VASP's mean charges of an element differed by 0.01 e in the median, and by about 0.3 e at most, in perchlorates, where our DFT code's match a calculation with all the electrons."}, "notes": ["A Bader charge is not an oxidation state: in a salt it's usually smaller, and in an alloy it also counts how the atoms share the space.", "Our own script averages the atoms' charges, and gives any maximum of the density on a bond between two like atoms of a non-metal or metalloid to those atoms.", "The remaining notes are on the crystal's structure and ground state.", "In our tests on oxides, the gap in r²SCAN with a U missed measured ones by 0.5 eV on average, and was about as often too wide as too narrow.", "r²SCAN+U can choose the wrong magnetic order, or give one to a crystal that really has none."], "structure": {"cell": {"a": 6.857, "c": 6.149}, "sites": [["Y", "2a", 0, 0, 0], ["Fe", "2c", 0, 0.5, 0.25], ["As", "2b", 0, 0, 0.5], ["As", "2d", 0, 0.5, 0.75], ["O", "8i", 0.1902, 0, 0.6765], ["O", "8i", 0.3214, 0, 0.0631]], "relaxed_in": "r²SCAN+U (U = 2.5 eV on Fe)", "starting_structure": "a calculated one from the Alexandria database"}, "values": {"mean_charges_e": {"Y": 2.31, "Fe": 2.05, "As": 2.83, "O": -1.25}, "mean_basin_volumes_Å3": {"Y": 11.3, "Fe": 8.2, "As": 7.7, "O": 13.7}}, "ground_state": {"method": "r²SCAN+U", "program": "our DFT code", "energy_above_hull_meV_per_atom": 95, "magnetic_order": "antiferromagnetic"}, "run_times": {"this_property": ["Our DFT code, r²SCAN+U single point with Bader charges (24 atoms, 128 k-points, spin-polarised): 52 s on 16 vCPUs (AMD EPYC)."]}}